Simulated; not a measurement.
{"formula": "Ba3Au4Al2", "space_group": "C2/m", "property": "electric field gradients and quadrupole couplings", "method": {"name": "r²SCAN", "program": "dft", "known_error": "These runs use's own PAW data, which differ from the ground state's."}, "notes": ["The gradients are for atoms at rest. Vzz is the tensor's principal value of largest size. A coupling is the size of eQVzz/h, for the isotope's tabulated quadrupole moment Q (Stone, IAEA, INDC(NDS)-0833, 2021). A site's number counts its element's sites in the structure's order.", "Spin–orbit coupling is left out, which can move the gradients at and beside Au. In our tests it moved some heavy elements' by next to nothing, and Bi's in Bi₂Se₃ by over half."], "caution": "Some of these results are doubtful; see the notes after them.", "structure": {"cell": {"a": 12.505, "b": 4.682, "c": 9.35, "beta": 112.97}, "sites": [["Ba", "2a", 0, 0, 0], ["Ba", "4i", 0.3821, 0, 0.3076], ["Au", "4i", 0.1284, 0, 0.4114], ["Au", "4i", 0.2807, 0, 0.9172], ["Al", "4i", 0.3234, 0, 0.66]], "relaxed_in": "r²SCAN", "starting_structure": "a calculated one from the Alexandria database"}, "values": {"sites": {"Ba1": {"Vzz_1e21_V_per_m2": -9.21, "asymmetry": 0.12, "isotope": "137Ba", "quadrupole_coupling_size_MHz": 52.5, "highest_NQR_line_MHz": 26.3}, "Ba2": {"Vzz_1e21_V_per_m2": 6.51, "asymmetry": 0.67, "isotope": "137Ba", "quadrupole_coupling_size_MHz": 37.2, "highest_NQR_line_MHz": 19.9}, "Au1": {"Vzz_1e21_V_per_m2": -26.9, "asymmetry": 0.8, "Vzz_axis": "along b", "isotope": "197Au", "quadrupole_coupling_size_MHz": 356, "highest_NQR_line_MHz": 196}, "Au2": {"Vzz_1e21_V_per_m2": 31.7, "asymmetry": 0.93, "Vzz_axis": "at 83° to its shortest bond (to Al)", "isotope": "197Au", "quadrupole_coupling_size_MHz": 420, "highest_NQR_line_MHz": 238}, "Al": {"Vzz_1e21_V_per_m2": 1.43, "asymmetry": 0.01, "isotope": "27Al", "quadrupole_coupling_size_MHz": 5.08, "highest_NQR_line_MHz": 1.52}}}, "ground_state": {"method": "r²SCAN", "program": "dft", "energy_above_hull_meV_per_atom": 37, "magnetic_order": "none"}, "notes_on_the_results": {"notes": ["By Löwdin's projections in the DFT code, Au1's d orbitals hold 9.63 electrons, and dxy + dx²−y² − (dxz + dyz)/2 − dz² is +0.06, with z along the axis of Vzz; Au2's d orbitals hold 9.69 electrons, and dxy + dx²−y² − (dxz + dyz)/2 − dz² is −0.01, with z along the axis of Vzz. These counts move charge from anions to cations, so they compare only between sites with like neighbours, and to about 0.03 electron. A positive imbalance makes Vzz more positive, but uneven p orbitals, which aren't counted, often outweigh it.", "The gradient at Au1 and Au2 is less sure than the known error says. Those of linear gold(I) were 11 to 38% too small, and those of square-planar gold(III) up to 1.9 mm/s off, most of all where the measured one is near zero.", "At Ba1, Ba2 and Al, a coarser mesh of k-points may change the gradient by up to a quarter, or by 0.04 × 10²¹ V/m² where it is small.", "Where the asymmetry is near 1, Vzz's sign and axis say little."]}, "run_times": {"this_property": ["r²SCAN single point with electric field gradients (9 atoms, 1,728 k-points): 61 s on 16 vCPUs (Intel Xeon).", "r²SCAN single point with electric field gradients on a coarser k-mesh as a check (9 atoms, 810 k-points): 3.0 min on 4 vCPUs (Intel Xeon).", "r²SCAN single point (9 atoms, 432 k-points): 15 s on 16 vCPUs (AMD EPYC).", "Together these used 32 vCPU-minutes."]}}